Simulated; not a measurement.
{"formula": "Sc5Zr5Sn6", "space_group": "Amm2", "property": "Mössbauer parameters", "of": {"nucleus": "119Sn"}, "method": {"name": "r²SCAN", "program": "dft", "known_error": "In our tests its isomer shifts missed 27 measured ones by 0.12 mm/s on average, and its splittings were typically a quarter off, and too large for tin(II)."}, "notes": ["The parameters are for atoms at rest. Velocities are for the γ ray of 23.87 keV. The splitting has the sign of eQVzz, for the excited level's tabulated quadrupole moment Q of −132 mb (Stone, IAEA, INDC(NDS)-0833, 2021). A site's number counts its element's sites in the structure's order.", "The isomer shift is against CaSnO₃ or SnO₂, from the density at the nucleus by a straight line that is fitted to the measured shifts of 27 sites. How well it ranks similar crystals hasn't been tested.", "Spin–orbit coupling is left out, which can move the gradients at and beside Sn. In our tests it moved some heavy elements' by next to nothing, and Bi's in Bi₂Se₃ by over half."], "values": {"sites": {"Sn1": {"isomer_shift_mm_per_s": 1.73, "quadrupole_splitting_mm_per_s": -1.1, "Vzz_1e21_V_per_m2": 13.2, "asymmetry": 0.18, "Vzz_axis": "along a"}, "Sn2": {"isomer_shift_mm_per_s": 1.74, "quadrupole_splitting_mm_per_s": -1.07, "Vzz_1e21_V_per_m2": 12.8, "asymmetry": 0.22, "Vzz_axis": "along a"}, "Sn3": {"isomer_shift_mm_per_s": 1.72, "quadrupole_splitting_mm_per_s": -0.91, "Vzz_1e21_V_per_m2": 10.9, "asymmetry": 0.26, "Vzz_axis": "along a"}, "Sn4": {"isomer_shift_mm_per_s": 1.72, "quadrupole_splitting_mm_per_s": -1.05, "Vzz_1e21_V_per_m2": 12.6, "asymmetry": 0.21, "Vzz_axis": "along a"}}, "mean_isomer_shift_mm_per_s": 1.73}, "structure": {"cell": {"a": 5.9, "b": 14.579, "c": 8.463}, "sites": [["Sc", "2a", 0, 0, 0], ["Sc", "8f", 0.2507, 0.1675, 0.2583], ["Zr", "2b", 0.5, 0, 0.5155], ["Zr", "4d", 0, 0.1206, 0.6345], ["Zr", "4e", 0.5, 0.1205, 0.8763], ["Sn", "2a", 0, 0, 0.3617], ["Sn", "2b", 0.5, 0, 0.1496], ["Sn", "4d", 0, 0.1952, 0.9545], ["Sn", "4e", 0.5, 0.1968, 0.5603]], "relaxed_in": "r²SCAN", "starting_structure": "a calculated one from the Alexandria database"}, "ground_state": {"method": "r²SCAN", "program": "dft", "energy_above_hull_meV_per_atom": 20, "magnetic_order": "none"}, "notes_on_the_results": {"notes": ["By Löwdin's projections, Sn1's valence shell holds 1.37 s and 3.31 p electrons, of which the p orbital along the axis of Vzz holds 1.01 electrons, and the two across it 1.15 each on average; Sn2's valence shell holds 1.37 s and 3.33 p electrons, of which the p orbital along the axis of Vzz holds 1.04 electrons, and the two across it 1.15 each on average; Sn4's valence shell holds 1.36 s and 3.29 p electrons, of which the p orbital along the axis of Vzz holds 1.02 electrons, and the two across it 1.14 each on average. These counts move charge from anions to cations, so they compare only between sites with like neighbours, and to about 0.03 electron. In our tests an imbalance of under 0.2 electron followed the gradient poorly. In a few test crystals an s electron was worth about +3.6 mm/s of shift, and a p electron −0.4."]}, "run_times": {"this_property": ["r²SCAN single point with electric field gradients, 2 runs (16 atoms): 22 s (252 k-points) and 40 s (576 k-points) on 16 vCPUs (AMD EPYC).", "r²SCAN single point (16 atoms, 252 k-points): 35 s on 16 vCPUs (AMD EPYC).", "Together these used 26 vCPU-minutes."]}}